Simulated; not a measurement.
{"material": "amorphous SiO₂/largely crystalline HfO₂ with an oxide layer of U", "family": "dipole layers between amorphous silica and largely crystalline hafnia", "design": {"dopant": "U", "codopant": null, "share": 50}, "added_cations_1e14_per_cm2": {"U": 7.26}, "method": "Learned potentials made this structure. NEP89 quenched the two films, and PET-MAD relaxed them, and then, with every mass set to 25 u, melted the middle of the stack at 5000 K, held it at 3200 K for 4.5 ps, cooled it to 1400 K in 9 ps and then to 100 K, and relaxed it. r²SCAN at 500 eV (PAW, Γ point, dipole correction) then relaxed it for up to 12 steps, towards 0.12 eV/Å. Atoms tagged 0 stayed where the potentials put them, and those tagged 2 moved as one body. The undoped stacks' and crystalline oxides' values were calculated beforehand in the DFT code, with the same PAW files. A threshold shift is the vacuum step of a blank, which is the same stack with a layer of HfO₂, less this stack's.", "check_against_measurements": "This method missed its check: for six elements, differences between mean shifts were 0.32 V off, where 0.25 was allowed and predicting no change gives 0.44. That supports a large change's direction, and not its size. The other quantities are unchecked. No measured shift was compared for U.", "limits": "There is no silicon channel, gate metal or fixed charge, and the layer was put at the interface by hand. The potentials have no explicit long-range electrostatics. PET-MAD's energies favour large dipoles more than r²SCAN's do, so it probably exaggerates differences between layers. The slab's free faces can set its gap. The melt's height is fixed by an assumed volume for each oxide, which the added thickness mostly repeats.", "note": "This is one small glass. Its step scatters from glass to glass by 0.6 to 1.2 V, depending on the layer, so only the mean of many is a prediction. A state's shares are as the DFT code divides it among the atoms, and another division would give other shares.", "zero_of_the_shifts": "The blank only adds HfO₂ to HfO₂, which should shift nothing, yet its vacuum step lies 0.26 ± 0.05 V from that of the stack with no layer, for an unknown cause. So the zero of these shifts is unsure by about that much, and those from the blank were mostly more negative than the measured ones.", "threshold_shift_of_all_cells_V": {"mean": -0.264, "standard_error": 0.067, "cells": 119, "mean_from_the_stack_with_no_layer": -0.005}, "r2SCAN": {"vacuum_step_hafnia_less_silica_eV": -2.056, "slab_gap_eV": 1.684, "highest_filled_state_shares": {"O": 0.77, "Si": 0.01, "Hf": 0.01, "U": 0.21}, "lowest_empty_state_shares": {"O": 0.12, "Si": 0.0, "Hf": 0.01, "U": 0.87}, "threshold_shift_V": 0.766, "largest_force_left_eV_per_angstrom": 0.334, "dopants": {"U": {"effective_coordination_number": 3.99, "oxygen_bond_angstrom": 1.961, "share_of_its_oxygens_on_Si": 0.19, "share_of_its_oxygens_on_Hf": 0.35}}, "Si_O_Si_bridges": 44, "oxygens_on_one_Si": 8, "O_O_bonds": 0}, "structure_from_the_learned_potentials": {"cell_angstrom": [10.5, 10.5, 30.0], "elements": "O O O Si O Si Si Si Si O O O Si O O Si O O Si O Si O O Si O Si O Si O Si O O O O O Si O O Si O Si O O O O O O Si O O O O O O O Si O Si Si Si Si O Si O O O O O Si O O O O Hf O Hf Hf O O O O O O O O O Hf Hf O O O Hf O Hf O O O O Hf O Hf O O O Hf O Hf Hf O O O O Hf Hf Hf O Hf Hf O Hf O O O Hf Hf Hf O O O Hf O Hf O O O O O O O O Hf O O O O O O O O O O O O O O O O O O O U O O O U O O O U U U U O U O U", "tags": "10100111100101111100001100001000111111010101001000010001111010110101010022122122122221112121112222212211211121221221111211112212122111212111122211111111111111111111111111111111", "positions_angstrom": [[2.818, 5.393, 10.151], [8.64, 5.703, 7.335], [2.092, 9.769, 8.902], [5.654, 4.928, 6.525], [6.681, 10.021, 8.635], [6.14, 1.013, 8.952], [8.602, 4.955, 11.315], [2.587, 6.535, 11.356], [1.707, 4.882, 9.055], [6.353, 4.644, 7.972], [8.553, 8.902, 7.217], [0.695, 3.995, 9.883], [1.719, 0.686, 8.316], [1.961, 6.144, 15.958], [7.746, 9.251, 14.308], [8.697, 0.868, 10.397], [4.995, 1.11, 10.108], [3.048, 0.525, 15.425], [2.967, 1.622, 5.747], [2.766, 3.223, 5.436], [8.082, 9.222, 8.714], [2.188, 3.916, 7.805], [9.174, 10.149, 9.428], [0.731, 2.528, 10.487], [8.873, 7.211, 5.188], [7.969, 4.474, 8.182], [9.904, 9.843, 5.176], [2.728, 4.519, 6.39], [7.446, 4.3, 12.266], [0.227, 0.651, 5.717], [0.451, 7.987, 6.558], [4.494, 1.259, 5.254], [4.888, 4.584, 12.851], [9.733, 2.059, 10.436], [8.37, 4.586, 9.736], [2.773, 8.365, 9.176], [1.672, 1.615, 9.602], [7.741, 7.805, 9.425], [8.563, 2.838, 5.794], [4.111, 2.113, 12.465], [8.208, 5.837, 5.764], [7.417, 1.642, 9.751], [2.876, 1.287, 7.341], [7.5, 1.721, 15.417], [8.455, 3.114, 7.408], [5.592, 3.574, 5.66], [1.397, 6.585, 19.224], [9.53, 8.482, 6.004], [0.432, 0.506, 7.333], [6.58, 5.996, 5.717], [1.726, 0.815, 5.055], [1.913, 7.702, 10.402], [4.114, 5.325, 6.651], [0.811, 6.047, 8.344], [7.326, 1.817, 5.379], [7.23, 7.327, 10.879], [4.253, 9.984, 11.972], [4.983, 0.936, 11.768], [4.704, 8.577, 11.307], [1.43, 6.865, 7.092], [4.321, 3.276, 13.582], [1.761, 5.754, 5.941], [6.258, 5.372, 12.602], [1.801, 1.467, 17.687], [8.563, 4.352, 5.108], [5.046, 2.91, 15.013], [5.712, 1.647, 7.492], [4.302, 8.524, 9.712], [5.797, 2.002, 5.922], [6.722, 9.964, 19.376], [2.737, 7.598, 7.722], [9.898, 2.016, 5.413], [8.089, 2.996, 23.132], [9.563, 9.995, 24.516], [9.777, 3.455, 16.989], [9.565, 2.995, 24.516], [1.726, 8.245, 23.413], [6.701, 8.22, 21.292], [0.359, 4.743, 24.884], [2.839, 6.495, 23.129], [8.919, 3.228, 19.85], [5.56, 6.497, 22.935], [8.418, 1.246, 24.945], [3.167, 4.745, 24.943], [8.088, 6.498, 23.133], [4.02, 9.894, 19.088], [5.182, 2.962, 20.84], [2.728, 8.238, 19.486], [0.358, 8.246, 24.887], [8.001, 1.601, 17.749], [5.559, 9.995, 22.935], [5.337, 9.925, 20.803], [1.128, 3.526, 19.143], [0.133, 6.59, 20.826], [0.312, 2.994, 22.928], [5.607, 1.245, 24.892], [2.841, 2.995, 23.128], [8.418, 8.247, 24.945], [4.313, 2.994, 24.519], [6.683, 1.263, 21.316], [6.976, 1.246, 23.42], [3.166, 1.246, 24.942], [3.211, 8.208, 14.723], [3.61, 2.954, 19.42], [6.978, 4.746, 23.419], [1.482, 9.865, 19.367], [5.314, 6.447, 20.82], [0.051, 9.969, 20.776], [0.31, 9.994, 22.93], [6.598, 6.571, 19.304], [0.31, 6.496, 22.93], [8.419, 4.748, 24.944], [7.94, 8.276, 19.49], [6.974, 8.247, 23.422], [1.728, 4.744, 23.413], [1.504, 1.348, 21.067], [6.42, 2.623, 16.859], [2.792, 1.001, 19.406], [9.118, 6.005, 19.706], [4.31, 9.995, 24.52], [1.482, 8.207, 21.265], [3.901, 6.36, 19.09], [1.16, 4.775, 21.288], [7.611, 4.727, 19.208], [1.727, 1.246, 23.413], [9.564, 6.496, 24.516], [6.675, 4.707, 21.185], [5.608, 4.745, 24.889], [9.192, 10.068, 19.263], [4.311, 6.494, 24.519], [5.562, 2.994, 22.934], [7.98, 1.221, 19.726], [6.382, 1.009, 12.566], [7.083, 4.49, 17.247], [3.166, 8.245, 24.941], [4.163, 8.179, 20.941], [0.358, 1.246, 24.884], [2.823, 3.61, 14.118], [9.956, 4.415, 11.974], [9.497, 1.197, 21.147], [0.123, 2.928, 20.839], [2.838, 9.996, 23.129], [8.087, 9.996, 23.132], [5.606, 8.245, 24.894], [0.094, 4.952, 14.615], [3.065, 4.005, 17.098], [9.393, 2.056, 13.78], [0.594, 8.411, 13.644], [5.685, 7.428, 16.321], [6.646, 6.285, 13.896], [5.546, 9.969, 15.422], [8.559, 6.601, 11.505], [9.217, 6.943, 15.225], [6.375, 2.895, 19.218], [8.102, 7.92, 17.494], [1.795, 5.96, 12.644], [4.099, 4.764, 21.011], [4.697, 1.637, 17.32], [4.199, 1.13, 20.986], [1.296, 2.455, 12.024], [0.688, 3.677, 13.469], [2.815, 8.403, 17.327], [6.342, 8.564, 11.48], [1.012, 2.374, 15.277], [4.162, 9.188, 16.235], [9.829, 0.071, 15.846], [6.139, 6.126, 11.127], [8.713, 0.136, 11.829], [2.64, 4.771, 19.185], [1.328, 7.175, 14.66], [3.034, 2.288, 16.165], [8.107, 0.539, 13.786], [9.435, 8.25, 20.948], [9.835, 1.756, 16.487], [3.915, 7.302, 11.955], [7.465, 7.191, 15.696]]}, "structure_after_r2SCAN": {"cell_angstrom": [10.5, 10.5, 30.0], "elements": "O O O Si O Si Si Si Si O O O Si O O Si O O Si O Si O O Si O Si O Si O Si O O O O O Si O O Si O Si O O O O O O Si O O O O O O O Si O Si Si Si Si O Si O O O O O Si O O O O Hf O Hf Hf O O O O O O O O O Hf Hf O O O Hf O Hf O O O O Hf O Hf O O O Hf O Hf Hf O O O O Hf Hf Hf O Hf Hf O Hf O O O Hf Hf Hf O O O Hf O Hf O O O O O O O O Hf O O O O O O O O O O O O O O O O O O O U O O O U O O O U U U U O U O U", "tags": "10100111100101111100001100001000111111010101001000010001111010110101010022122122122221112121112222212211211121221221111211112212122111212111122211111111111111111111111111111111", "positions_angstrom": [[2.543, 5.284, 10.285], [8.64, 5.703, 7.335], [2.106, 9.78, 8.908], [5.654, 4.928, 6.525], [6.681, 10.021, 8.635], [6.154, 1.022, 8.942], [8.381, 4.959, 11.295], [2.378, 6.55, 11.354], [1.575, 4.808, 9.037], [6.353, 4.644, 7.972], [8.553, 8.902, 7.217], [0.438, 3.867, 9.64], [1.719, 0.686, 8.316], [1.332, 6.306, 15.546], [7.209, 9.421, 14.369], [8.647, 0.792, 10.4], [5.012, 1.102, 10.112], [2.538, 0.74, 15.273], [2.967, 1.622, 5.747], [2.766, 3.223, 5.436], [8.082, 9.222, 8.714], [2.188, 3.916, 7.805], [9.201, 10.137, 9.403], [0.664, 2.521, 10.464], [8.873, 7.211, 5.188], [7.969, 4.474, 8.182], [9.904, 9.843, 5.176], [2.728, 4.519, 6.39], [7.23, 4.297, 12.236], [0.227, 0.651, 5.717], [0.451, 7.987, 6.558], [4.494, 1.259, 5.254], [4.629, 4.548, 12.709], [9.773, 1.843, 10.722], [8.257, 4.576, 9.739], [2.738, 8.359, 9.16], [1.638, 1.599, 9.621], [7.686, 7.832, 9.456], [8.563, 2.838, 5.794], [3.889, 2.068, 12.406], [8.208, 5.837, 5.764], [7.459, 1.661, 9.698], [2.876, 1.287, 7.341], [7.42, 2.077, 15.283], [8.455, 3.114, 7.408], [5.592, 3.574, 5.66], [0.426, 6.493, 19.14], [9.53, 8.482, 6.004], [0.432, 0.506, 7.333], [6.58, 5.996, 5.717], [1.726, 0.815, 5.055], [1.817, 7.709, 10.348], [4.114, 5.325, 6.651], [0.811, 6.047, 8.344], [7.326, 1.817, 5.379], [7.086, 7.323, 10.857], [4.147, 9.969, 11.968], [4.848, 0.932, 11.749], [4.568, 8.534, 11.345], [1.43, 6.865, 7.092], [4.046, 3.264, 13.478], [1.761, 5.754, 5.941], [5.994, 5.347, 12.467], [1.122, 1.429, 17.438], [8.563, 4.352, 5.108], [4.757, 2.952, 14.905], [5.712, 1.647, 7.492], [4.246, 8.472, 9.743], [5.797, 2.002, 5.922], [5.686, 9.93, 19.286], [2.737, 7.598, 7.722], [9.898, 2.016, 5.413], [6.995, 2.928, 23.056], [8.468, 9.927, 24.44], [9.27, 3.611, 17.114], [8.47, 2.927, 24.441], [0.631, 8.177, 23.337], [5.621, 8.155, 21.198], [-0.736, 4.675, 24.808], [1.744, 6.427, 23.053], [7.994, 3.365, 19.864], [4.465, 6.429, 22.859], [7.323, 1.178, 24.869], [2.072, 4.677, 24.867], [6.993, 6.43, 23.057], [2.961, 9.999, 19.02], [4.281, 2.886, 20.724], [1.715, 8.253, 19.289], [-0.736, 8.178, 24.811], [7.41, 1.609, 17.693], [4.464, 9.927, 22.86], [4.267, 9.929, 20.692], [0.397, 2.96, 19.298], [-0.87, 6.556, 20.732], [-0.782, 2.926, 22.853], [4.512, 1.177, 24.816], [1.746, 2.927, 23.052], [7.324, 8.179, 24.869], [3.218, 2.926, 24.443], [5.623, 1.206, 21.223], [5.881, 1.178, 23.344], [2.071, 1.178, 24.866], [2.392, 8.611, 14.61], [2.864, 2.914, 19.203], [5.883, 4.678, 23.343], [0.44, 9.88, 19.246], [4.269, 6.444, 20.713], [-0.979, 9.888, 20.706], [-0.785, 9.926, 22.854], [5.549, 6.517, 19.203], [-0.784, 6.428, 22.854], [7.324, 4.68, 24.868], [6.958, 8.17, 19.472], [5.879, 8.179, 23.346], [0.633, 4.676, 23.337], [0.431, 1.156, 21.153], [5.957, 2.634, 16.593], [1.668, 1.102, 19.436], [8.068, 6.15, 19.559], [3.215, 9.927, 24.444], [0.435, 8.162, 21.143], [2.905, 6.314, 19.016], [0.097, 4.718, 21.158], [6.649, 4.721, 19.158], [0.632, 1.178, 23.337], [8.469, 6.428, 24.44], [5.592, 4.675, 21.105], [4.513, 4.677, 24.813], [8.157, 9.907, 19.214], [3.216, 6.426, 24.443], [4.467, 2.926, 22.859], [6.957, 1.113, 19.587], [6.197, 1.101, 12.627], [6.391, 4.456, 17.183], [2.071, 8.177, 24.865], [3.104, 8.175, 20.775], [-0.737, 1.178, 24.808], [2.559, 3.66, 14.066], [9.778, 4.389, 11.806], [8.426, 1.128, 20.993], [-0.909, 2.833, 20.816], [1.743, 9.928, 23.053], [6.992, 9.928, 23.056], [4.511, 8.177, 24.818], [-0.539, 5.076, 14.307], [2.035, 4.223, 17.185], [9.216, 1.924, 13.421], [-0.233, 8.647, 13.42], [4.953, 7.545, 15.889], [6.326, 6.312, 13.736], [4.925, 10.154, 15.606], [8.377, 6.586, 11.55], [8.67, 7.214, 15.295], [5.558, 2.819, 19.16], [7.142, 7.947, 17.432], [1.428, 6.121, 12.614], [3.005, 4.696, 20.911], [4.118, 1.828, 17.118], [3.125, 1.152, 20.933], [1.329, 2.776, 11.942], [0.48, 3.901, 13.354], [2.054, 8.415, 17.184], [6.194, 8.494, 11.549], [0.538, 2.704, 15.243], [3.438, 9.318, 16.166], [9.397, 0.284, 15.731], [5.984, 6.097, 10.985], [8.321, -0.047, 11.732], [1.709, 4.667, 19.19], [0.548, 7.417, 14.43], [2.468, 2.448, 16.14], [7.95, 0.546, 13.698], [8.392, 8.185, 20.983], [9.352, 1.937, 16.528], [3.729, 7.271, 11.981], [6.824, 7.396, 15.53]]}, "run_times": ["melt and quench of 2 cells with the learned potential PET-MAD, 64 runs (176 atoms): 2,322 to 5,152 s each on 4 vCPUs (AMD EPYC, Intel Xeon).", "r²SCAN relaxation, 127 runs (176 atoms): 468 to 9,899 s each on 16 vCPUs (AMD EPYC, Intel Xeon).", "HSE06 single point, 4 runs (176 atoms): 691 to 1,403 s each on 16 vCPUs (AMD EPYC, Intel Xeon)."]}